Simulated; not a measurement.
{"material": "amorphous SiO₂/largely crystalline HfO₂ with an oxide layer of 50% P and 50% Yb, at 3.6×10¹⁴ cations/cm²", "family": "thinner and thicker dipole layers between amorphous silica and largely crystalline hafnia", "design": {"dopant": "P", "codopant": "Yb", "share": 50, "cations": 4}, "added_cations_1e14_per_cm2": {"P": 1.81, "Yb": 1.81}, "method": "Learned potentials made this structure. NEP89 quenched the two films, and PET-MAD relaxed them, and then, with every mass set to 25 u, melted the middle of the stack at 5000 K, held it at 3200 K for 4.5 ps, cooled it to 1400 K in 9 ps and then to 100 K, and relaxed it. r²SCAN in VASP at 420 eV (PAW, Γ point, dipole correction) then relaxed it for up to 12 steps, towards 0.12 eV/Å. Atoms tagged 0 stayed where the potentials put them, and those tagged 2 moved as one body. A threshold shift is the vacuum step of a blank, which is the same stack with a layer of HfO₂, less this stack's. The learned potential is poor for open 4f shells, so it melted Lu in place of Yb, and only the DFT relaxation tells the two apart. There Yb is trivalent, with its 4f electrons held in the core, so their levels are left out of the gap. In trials with P alone, at eight cations a cell, no chain of bonds joined the silica to the hafnia in 3 of 16 cells. The shift of such a cell is that of two separate faces with the oxide between them, and not of a bonded gate stack. Our DFT code has no PAW file of Eu, Gd or Yb with 4f in the core, so VASP calculated these cells. The undoped ones are our DFT code's. The blank's layer has as many cations as this one. What HSE06 adds to the blank is taken from a blank with eight. No cell was tested for whether bonds still join the silica to the hafnia.", "check_against_measurements": "At this dose the method failed its check. With La, Al and Y, mean shifts from the blank were 0.165 V off, where predicting no shift gives 0.166, though the three came out in the measured order. From the stack with no layer, which wasn't the check's zero, they were 0.05 V off. The measured values were interpolated or scaled from other doses, and the other elements and quantities are unchecked at this one. No measured shift was compared for P. No measured shift was compared for Yb.", "limits": "There is no silicon channel, gate metal or fixed charge, and the layer was put at the interface by hand. The potentials have no explicit long-range electrostatics. PET-MAD's energies favour large dipoles more than r²SCAN's do, so it probably exaggerates differences between layers. The slab's free faces can set its gap. The melt's height is fixed by an assumed volume for each oxide, which the added thickness mostly repeats.", "note": "This is one small glass. Its step scatters from glass to glass by 0.6 to 1.2 V, depending on the layer, so only the mean of many is a prediction. A state's shares are of its weight inside VASP's PAW spheres, and another division would give other shares.", "zero_of_the_shifts": "The blank only adds HfO₂ to HfO₂, which should shift nothing, yet its vacuum step lies 0.21 ± 0.05 V from that of the stack with no layer, for an unknown cause. So the zero of these shifts is unsure by about that much, and those from the blank were mostly more negative than the measured ones. This layer's mean shift is negative from the blank and positive from the stack with no layer, so the calculation doesn't show which way it moves a threshold.", "threshold_shift_of_all_cells_V": {"mean": -0.205, "standard_error": 0.078, "cells": 126, "mean_from_the_stack_with_no_layer": 0.014}, "r2SCAN": {"vacuum_step_hafnia_less_silica_eV": -3.695, "slab_gap_eV": 2.271, "highest_filled_state_shares": {"O": 0.94, "Si": 0.0, "Hf": 0.0, "P": 0.0, "Yb": 0.06}, "lowest_empty_state_shares": {"O": 0.15, "Si": 0.0, "Hf": 0.85, "P": 0.0, "Yb": 0.0}, "threshold_shift_V": 2.34, "largest_force_left_eV_per_angstrom": 1.009, "dopants": {"P": {"effective_coordination_number": 3.87, "oxygen_bond_angstrom": 1.533, "share_of_its_oxygens_on_Si": 0.12, "share_of_its_oxygens_on_Hf": 0.75}, "Yb": {"effective_coordination_number": 3.39, "oxygen_bond_angstrom": 2.063, "share_of_its_oxygens_on_Si": 0.88, "share_of_its_oxygens_on_Hf": 0.0}}, "Si_O_Si_bridges": 43, "oxygens_on_one_Si": 11, "O_O_bonds": 0}, "structure_from_the_learned_potentials": {"cell_angstrom": [10.5, 10.5, 29.0], "elements": "O O O O O O Si Si O Si Si O Si Si O O O Si O O O O O Si O Si O O O O O O Si O O Si Si Si O Si O O O O Si O O O Si O O Si Si Si O Si O O O Si O Si O O O Si O O O Si O O O Hf O Hf O O Hf O O O O O Hf Hf O O O O O O Hf O Hf O O O O Hf O O O O O O Hf Hf Hf Hf O O Hf O O O Hf Hf O O O Hf O O O Hf Hf Hf O Hf O O O Hf Hf O O Hf O O O O O Hf O O O P O Yb Yb O P O O O", "tags": "010010110101110000001111100001100101110110010101000011100010001111111111211221122212122212112112111122211112121122222122212122222121121112112111111111111111", "positions_angstrom": [[6.141, 8.973, 7.785], [0.977, 5.686, 12.662], [9.391, 1.949, 9.545], [10.166, 5.298, 6.739], [0.95, 7.738, 10.295], [6.963, 2.756, 8.898], [8.322, 3.178, 9.657], [1.201, 10.458, 13.97], [1.742, 6.793, 5.967], [4.607, 8.842, 11.014], [8.683, 5.002, 7.345], [8.911, 0.091, 11.678], [8.536, 2.974, 12.728], [5.926, 5.643, 15.766], [5.403, 3.307, 6.94], [3.148, 7.397, 8.144], [1.824, 9.548, 8.468], [3.17, 6.574, 6.739], [3.683, 3.306, 8.918], [4.172, 9.455, 9.534], [5.671, 9.786, 11.768], [7.921, 1.693, 13.469], [9.325, 5.365, 11.279], [2.901, 3.783, 10.344], [5.208, 7.36, 10.606], [0.199, 6.823, 6.49], [8.494, 9.266, 7.061], [4.538, 7.1, 6.011], [6.724, 8.22, 5.49], [2.914, 2.475, 11.298], [2.781, 3.83, 13.528], [7.877, 6.436, 7.124], [0.592, 8.653, 9.055], [1.307, 4.254, 10.469], [10.077, 9.801, 9.539], [9.035, 0.388, 10.038], [0.255, 4.625, 11.732], [7.921, 7.422, 14.204], [7.638, 0.006, 9.299], [7.879, 5.455, 12.029], [9.08, 6.48, 14.948], [3.407, 5.007, 6.991], [8.854, 4.558, 8.919], [10.163, 3.243, 12.491], [5.357, 8.448, 6.428], [7.91, 4.396, 13.279], [4.016, 9.436, 6.77], [4.681, 2.07, 13.14], [8.147, 7.855, 6.279], [7.968, 3.675, 6.66], [6.979, 1.038, 6.952], [7.304, 10.127, 7.773], [3.15, 2.354, 12.898], [5.221, 5.788, 10.382], [8.394, 9.004, 13.958], [4.506, 4.257, 7.906], [0.11, 7.644, 7.891], [5.345, 5.358, 8.82], [7.739, 6.93, 12.705], [3.329, 9.028, 8.219], [9.567, 7.525, 5.511], [6.842, 2.643, 7.288], [7.91, 3.036, 11.205], [10.171, 0.517, 14.264], [3.375, 8.543, 12.006], [9.414, 10.065, 13.138], [3.847, 5.031, 10.898], [1.82, 9.423, 15.04], [6.583, 5.272, 11.093], [3.211, 4.882, 14.669], [0.454, 9.37, 12.837], [2.178, 1.127, 13.473], [10.395, 3.643, 23.508], [2.285, 7.843, 16.153], [3.546, 5.391, 19.811], [10.394, 10.334, 21.983], [5.144, 9.215, 21.696], [6.834, 2.562, 19.621], [5.163, 6.764, 19.436], [5.143, 6.493, 21.496], [5.144, 3.964, 21.686], [6.892, 3.644, 23.506], [10.277, 5.378, 19.748], [8.644, 9.219, 21.69], [5.175, 1.325, 19.355], [6.894, 5.082, 21.976], [10.396, 6.45, 23.448], [10.392, 1.2, 23.46], [5.258, 0.07, 17.67], [1.643, 9.214, 21.691], [0.012, 7.95, 19.655], [3.339, 0.689, 19.768], [1.643, 7.741, 23.08], [0.956, 0.723, 17.669], [3.331, 4.454, 17.876], [8.645, 3.969, 21.694], [6.828, 0.087, 19.842], [3.008, 4.065, 16.044], [6.846, 7.887, 19.362], [7.22, 9.499, 18.137], [5.151, 1.243, 21.499], [8.644, 6.496, 21.494], [3.391, 8.89, 23.51], [3.744, 8.055, 19.65], [2.26, 6.213, 17.721], [8.661, 0.368, 17.905], [6.727, 4.034, 18.164], [1.644, 2.495, 23.085], [8.799, 6.91, 19.38], [5.143, 7.743, 23.083], [6.948, 5.361, 19.681], [4.17, 8.616, 16.458], [10.396, 5.08, 21.977], [3.394, 6.447, 23.452], [1.648, 6.491, 21.494], [10.392, 8.891, 23.507], [3.394, 10.328, 21.982], [10.483, 9.538, 18.163], [6.893, 6.45, 23.451], [6.894, 8.892, 23.509], [8.645, 1.248, 21.499], [1.488, 1.494, 19.346], [1.646, 3.962, 21.69], [0.13, 4.853, 16.21], [3.395, 3.641, 23.507], [3.395, 5.08, 21.977], [8.643, 7.746, 23.078], [5.145, 2.496, 23.081], [3.396, 1.199, 23.451], [8.629, 1.638, 19.441], [1.64, 1.241, 21.502], [8.807, 8.358, 17.896], [8.599, 3.222, 17.991], [6.894, 10.334, 21.984], [10.365, 4.121, 18.225], [10.389, 0.101, 19.895], [4.849, 3.068, 18.256], [8.644, 2.496, 23.085], [5.226, 5.817, 17.428], [10.319, 2.671, 19.723], [6.898, 1.201, 23.459], [1.804, 8.709, 18.008], [6.66, 6.97, 15.155], [1.965, 7.218, 19.437], [6.585, 9.187, 16.276], [4.943, 0.139, 15.089], [8.996, 5.897, 17.532], [5.154, 9.768, 16.27], [2.546, 6.378, 14.806], [6.054, 0.644, 13.254], [1.59, 7.599, 12.162], [1.798, 3.346, 18.45], [9.874, 6.174, 16.222], [4.819, 5.24, 14.685], [6.891, 4.444, 16.211], [0.23, 7.421, 16.408]]}, "structure_after_r2SCAN": {"cell_angstrom": [10.5, 10.5, 29.0], "elements": "O O O O O O Si Si O Si Si O Si Si O O O Si O O O O O Si O Si O O O O O O Si O O Si Si Si O Si O O O O Si O O O Si O O Si Si Si O Si O O O Si O Si O O O Si O O O Si O O O Hf O Hf O O Hf O O O O O Hf Hf O O O O O O Hf O Hf O O O O Hf O O O O O O Hf Hf Hf Hf O O Hf O O O Hf Hf O O O Hf O O O Hf Hf Hf O Hf O O O Hf Hf O O Hf O O O O O Hf O O O P O Yb Yb O P O O O", "tags": "010010110101110000001111100001100101110110010101000011100010001111111111211221122212122212112112111122211112121122222122212122222121121112112111111111111111", "positions_angstrom": [[6.141, 8.973, 7.785], [1.124, 5.97, 12.591], [9.391, 1.949, 9.545], [10.166, 5.298, 6.739], [0.952, 7.814, 10.358], [6.963, 2.756, 8.898], [8.334, 3.178, 9.642], [1.524, 10.934, 13.865], [1.742, 6.793, 5.967], [4.683, 8.9, 10.984], [8.683, 5.002, 7.345], [8.88, 0.267, 11.636], [8.878, 3.188, 12.631], [6.477, 6.161, 15.592], [5.403, 3.307, 6.94], [3.148, 7.397, 8.144], [1.824, 9.548, 8.468], [3.17, 6.574, 6.739], [3.683, 3.306, 8.918], [4.172, 9.455, 9.534], [5.757, 9.904, 11.654], [8.576, 1.761, 13.418], [9.476, 5.538, 11.162], [2.994, 3.924, 10.309], [5.304, 7.426, 10.616], [0.199, 6.823, 6.49], [8.494, 9.266, 7.061], [4.538, 7.1, 6.011], [6.724, 8.22, 5.49], [2.916, 2.702, 11.353], [3.318, 4.242, 13.475], [7.877, 6.436, 7.124], [0.592, 8.653, 9.055], [1.459, 4.526, 10.338], [10.077, 9.801, 9.539], [9.051, 0.398, 10.004], [0.461, 4.924, 11.596], [8.369, 7.876, 14.024], [7.638, 0.006, 9.299], [8.079, 5.68, 11.974], [9.575, 6.945, 14.74], [3.407, 5.007, 6.991], [8.854, 4.558, 8.919], [10.448, 3.475, 12.318], [5.357, 8.448, 6.428], [8.194, 4.566, 13.208], [4.016, 9.436, 6.77], [5.04, 2.356, 12.802], [8.147, 7.855, 6.279], [7.968, 3.675, 6.66], [6.979, 1.038, 6.952], [7.304, 10.127, 7.773], [3.5, 2.729, 12.852], [5.348, 5.857, 10.369], [8.778, 9.432, 13.842], [4.506, 4.257, 7.906], [0.11, 7.644, 7.891], [5.345, 5.358, 8.82], [8.068, 7.179, 12.622], [3.329, 9.028, 8.219], [9.567, 7.525, 5.511], [6.842, 2.643, 7.288], [7.989, 3.042, 11.244], [10.565, 0.86, 14.488], [3.48, 8.675, 12.027], [9.597, 10.77, 13.181], [4.016, 5.075, 10.911], [2.286, 9.773, 14.702], [6.747, 5.42, 11.103], [3.79, 5.354, 14.51], [0.693, 10.124, 12.626], [2.547, 1.643, 13.643], [11.135, 4.467, 23.254], [2.907, 8.374, 15.865], [4.277, 6.171, 19.604], [11.134, 11.158, 21.729], [5.884, 10.04, 21.442], [7.565, 3.259, 19.391], [5.866, 7.547, 19.181], [5.883, 7.318, 21.242], [5.884, 4.788, 21.432], [7.632, 4.468, 23.252], [11.029, 6.17, 19.526], [9.384, 10.043, 21.436], [5.898, 2.026, 19.089], [7.634, 5.906, 21.722], [11.136, 7.274, 23.194], [11.132, 2.024, 23.206], [5.966, 0.816, 17.367], [2.383, 10.038, 21.437], [0.703, 8.737, 19.432], [4.084, 1.379, 19.572], [2.383, 8.566, 22.826], [1.752, 1.43, 17.44], [4.057, 5.154, 17.729], [9.385, 4.793, 21.44], [7.558, 0.818, 19.584], [3.685, 4.638, 15.955], [7.56, 8.638, 19.096], [7.939, 10.232, 17.866], [5.891, 2.067, 21.245], [9.384, 7.32, 21.24], [4.131, 9.714, 23.256], [4.413, 8.789, 19.33], [2.823, 6.804, 17.535], [9.387, 1.103, 17.659], [7.466, 4.748, 18.017], [2.384, 3.319, 22.831], [9.518, 7.681, 19.111], [5.883, 8.567, 22.829], [7.649, 6.129, 19.485], [4.737, 9.325, 16.229], [11.136, 5.904, 21.723], [4.134, 7.271, 23.198], [2.388, 7.315, 21.24], [11.132, 9.715, 23.253], [4.134, 11.152, 21.728], [11.185, 10.308, 17.912], [7.633, 7.274, 23.197], [7.634, 9.716, 23.255], [9.385, 2.072, 21.245], [2.243, 2.219, 19.111], [2.386, 4.786, 21.436], [0.7, 5.394, 15.997], [4.135, 4.465, 23.253], [4.135, 5.904, 21.723], [9.383, 8.57, 22.824], [5.885, 3.32, 22.827], [4.136, 2.023, 23.197], [9.373, 2.383, 19.181], [2.38, 2.066, 21.248], [9.54, 9.1, 17.638], [9.338, 3.992, 17.847], [7.634, 11.158, 21.73], [11.138, 4.86, 18.041], [11.133, 0.87, 19.651], [5.556, 3.795, 18.147], [9.384, 3.32, 22.831], [5.846, 6.464, 17.245], [11.063, 3.4, 19.487], [7.638, 2.025, 23.205], [2.398, 9.318, 17.667], [7.174, 7.51, 15.061], [2.619, 7.942, 19.17], [7.19, 9.721, 16.129], [5.7, 0.681, 14.77], [9.657, 6.583, 17.332], [5.804, 10.393, 16.019], [3.117, 6.846, 14.606], [6.476, 0.966, 12.704], [1.643, 7.984, 12.22], [2.546, 4.068, 18.347], [10.468, 6.726, 15.955], [5.401, 5.732, 14.491], [7.454, 4.977, 16.055], [0.857, 7.939, 16.025]]}, "run_times": ["melt and quench of 2 cells with the learned potential PET-MAD, 64 runs (156 atoms): 1,892 to 5,159 s each on 4 vCPUs (AMD EPYC, Intel Xeon).", "r²SCAN relaxation in VASP, 128 runs (156 atoms): 728 to 9,802 s each on 16 vCPUs (AMD EPYC, Intel Xeon).", "HSE06 single point in VASP, 4 runs (156 atoms): 1,035 to 1,265 s each on 16 vCPUs (AMD EPYC, Intel Xeon)."]}